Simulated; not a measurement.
{"formula": "AgAlSeS", "space_group": "I2_12_12_1", "property": "elastic stiffness", "method": {"name": "r²SCAN, from the stresses under strains of about 1% with the atoms relaxed, at 0 K", "program": "dft", "known_error": "In our tests of r²SCAN on semiconductors and insulators without moments, the bulk modulus was typically 6% from the measured one (167 crystals), and the shear modulus 4%, mostly too high (57)."}, "notes": ["The constants are the independent ones, in Voigt's notation, with x along a and y in the plane of a and b.", "The first three moduli are a polycrystal's, as Hill's means of Reuss's and Voigt's bounds, and they give the sound speeds and the Debye temperature. The hydrostatic bulk modulus is a single crystal's, in the limit of zero pressure. The minimum conductivity is Cahill's estimate of what vibrations alone would carry in the same solid fully disordered, at high temperature, and isn't the crystal's.", "An elastically stable crystal can still have unstable vibrations.", "The remaining notes are on the crystal's structure and ground state.", "r²SCAN puts Cu's and Ag's filled d levels too high, so such a compound's gap is typically 0.6 to 1.1 eV too narrow, and can close."], "values": {"bulk_modulus_GPa": 62.7, "shear_modulus_GPa": 17.7, "young_modulus_GPa": 48.6, "poisson_ratio": 0.37, "elastically_stable": true, "elastic_constants_GPa": {"C11": 78.0, "C12": 53.2, "C13": 53.4, "C22": 87.3, "C23": 56.3, "C33": 75.0, "C44": 25.0, "C55": 14.7, "C66": 28.8}, "density_g_per_cm3": 4.47, "hydrostatic_bulk_modulus_GPa": 62.5, "bulk_modulus_bounds_GPa": [62.5, 62.9], "shear_modulus_bounds_GPa": [16.6, 18.9], "universal_anisotropy_index": 0.68, "bulk_over_shear_modulus": 3.53, "young_moduli_along_x_y_z_GPa": [36.2, 40.7, 30.7], "linear_compressibilities_along_x_y_z_per_TPa": [5.96, 3.8, 6.24], "longitudinal_sound_speed_km_per_s": 4.39, "transverse_sound_speed_km_per_s": 1.99, "mean_sound_speed_km_per_s": 2.25, "debye_temperature_K": 236, "minimum_lattice_thermal_conductivity_W_per_m_K": 0.58}, "structure": {"cell": {"a": 5.763, "b": 5.96, "c": 10.63}, "sites": [["Ag", "4c", 0, 0.25, 0.1068], ["Al", "4c", 0, 0.25, 0.6213], ["Se", "4a", 0.2801, 0, 0.25], ["S", "4b", 0.25, 0.5515, 0]], "relaxed_in": "r²SCAN", "starting_structure": "a calculated one from the Open Quantum Materials Database"}, "ground_state": {"method": "r²SCAN", "program": "dft", "energy_above_hull_meV_per_atom": 4, "magnetic_order": "none"}, "run_times": {"this_property": ["r²SCAN relaxation in a fixed cell for the elastic constants, 6 runs (8 atoms, 5×5×5 k-mesh): from 11 s (5 steps) to 21 s (6 steps) on 16 vCPUs, summing to 94 s.", "r²SCAN relaxation in a fixed cell for the elastic constants (8 atoms, 5×5×5 k-mesh, 2 steps): 19 s on 4 vCPUs (AMD EPYC).", "Together these used 26 vCPU-minutes."]}}